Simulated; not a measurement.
{"material": "amorphous SiO₂/largely crystalline HfO₂ with an oxide layer of 50% Dy and 50% Pr", "family": "dipole layers between amorphous silica and largely crystalline hafnia", "design": {"dopant": "Pr", "codopant": "Dy", "share": 50}, "added_cations_1e14_per_cm2": {"Dy": 3.63, "Pr": 3.63}, "method": "Learned potentials made this structure. NEP89 quenched the two films, and PET-MAD relaxed them, and then, with every mass set to 25 u, melted the middle of the stack at 5000 K, held it at 3200 K for 4.5 ps, cooled it to 1400 K in 9 ps and then to 100 K, and relaxed it. r²SCAN in our DFT code at 500 eV (PAW, Γ point, dipole correction) then relaxed it for up to 12 steps, towards 0.12 eV/Å. Atoms tagged 0 stayed where the potentials put them, and those tagged 2 moved as one body. The undoped stacks' and crystalline oxides' values were calculated beforehand in our DFT code, with the same PAW files. A threshold shift is the vacuum step of a blank, which is the same stack with a layer of HfO₂, less this stack's. The learned potential is poor for open 4f shells, so it melted Y in place of Dy, and only the DFT relaxation tells the two apart. There Dy is trivalent, with its 4f electrons held in the core, so their levels are left out of the gap. The learned potential is poor for open 4f shells, so it melted La in place of Pr, and only the DFT relaxation tells the two apart. There Pr is trivalent, with its 4f electrons held in the core, so their levels are left out of the gap.", "check_against_measurements": "This method missed its check: for six elements, differences between mean shifts were 0.32 V off, where 0.25 was allowed and predicting no change gives 0.44. That supports a large change's direction, and not its size. The other quantities are unchecked. Measured with Dy alone, in other stacks: about −0.25 V from a 1 nm cap, of which an unknown share reached the interface (Van Elshocht et al., Journal of Vacuum Science and Technology B 27, 209, 2009). No measured shift was compared for Pr.", "limits": "There is no silicon channel, gate metal or fixed charge, and the layer was put at the interface by hand. The potentials have no explicit long-range electrostatics. PET-MAD's energies favour large dipoles more than r²SCAN's do, so it probably exaggerates differences between layers. The slab's free faces can set its gap. The melt's height is fixed by an assumed volume for each oxide, which the added thickness mostly repeats.", "note": "This is one small glass. Its step scatters from glass to glass by 0.6 to 1.2 V, depending on the layer, so only the mean of many is a prediction. A state's shares are as our DFT code divides it among the atoms, and another division would give other shares.", "caution": "Some of these results are doubtful; see the notes after them.", "zero_of_the_shifts": "The blank only adds HfO₂ to HfO₂, which should shift nothing, yet its vacuum step lies 0.26 ± 0.05 V from that of the stack with no layer, for an unknown cause. So the zero of these shifts is unsure by about that much, and those from the blank were mostly more negative than the measured ones.", "threshold_shift_of_all_cells_V": {"mean": -0.549, "standard_error": 0.068, "cells": 128, "mean_from_the_stack_with_no_layer": -0.284}, "r2SCAN": {"vacuum_step_hafnia_less_silica_eV": -0.36, "slab_gap_eV": 4.218, "highest_filled_state_shares": {"Si": 0.0, "O": 0.96, "Hf": 0.04, "Pr": 0.0, "Dy": 0.0}, "lowest_empty_state_shares": {"Si": 0.07, "O": 0.6, "Hf": 0.03, "Pr": 0.21, "Dy": 0.09}, "threshold_shift_V": -1.256, "largest_force_left_eV_per_angstrom": 0.152, "dopants": {"Dy": {"effective_coordination_number": 4.6, "oxygen_bond_angstrom": 2.232, "share_of_its_oxygens_on_Si": 0.47, "share_of_its_oxygens_on_Hf": 0.47}, "Pr": {"effective_coordination_number": 5.26, "oxygen_bond_angstrom": 2.396, "share_of_its_oxygens_on_Si": 0.35, "share_of_its_oxygens_on_Hf": 0.55}}, "Si_O_Si_bridges": 42, "oxygens_on_one_Si": 12, "O_O_bonds": 0}, "structure_from_the_learned_potentials": {"cell_angstrom": [10.5, 10.5, 29.0], "elements": "Si O Si O O O O O O Si O O O O Si Si O Si O Si O O O O Si O Si Si O O Si O O Si Si Si O O O Si O Si O O O Si Si Si Si O O O O O O O O O O O Si Si O O Si O O Si O O O O Hf O O O O O O O O O O O Hf Hf Hf O Hf O O O O O Hf Hf O O Hf O Hf O O O Hf O O O O Hf Hf O O Hf O O O O Hf Hf O O Hf Hf O O Hf O O Hf O O O Hf Hf O O O Hf O Hf O Hf O O O O Pr Pr Dy O O O O O Dy O O Pr Pr O Dy Dy O", "tags": "11101010110010101110000110000110000010011010110111100110111000100001110011112122211211121222111221212222121122212221211121121112211112211221222211111111111111111111", "positions_angstrom": [[2.481, 8.937, 11.416], [10.182, 1.167, 10.054], [6.157, 8.957, 16.3], [9.895, 1.526, 6.138], [4.363, 2.604, 12.813], [2.95, 8.216, 5.415], [6.219, 8.37, 17.817], [3.954, 6.67, 8.84], [0.017, 3.515, 10.914], [9.86, 2.736, 9.627], [7.539, 0.433, 5.369], [5.524, 9.154, 5.34], [1.652, 7.532, 11.568], [8.316, 4.594, 7.781], [6.868, 8.882, 10.805], [4.426, 3.384, 8.663], [4.96, 5.114, 12.249], [7.329, 4.323, 9.032], [2.097, 1.987, 10.617], [0.412, 2.685, 6.68], [1.203, 8.597, 7.327], [1.874, 0.763, 8.305], [1.94, 2.366, 6.264], [7.458, 5.398, 10.243], [8.286, 6.158, 11.474], [10.326, 4.081, 6.116], [7.068, 9.426, 5.811], [8.041, 10.284, 8.41], [0.317, 2.795, 8.309], [5.918, 8.186, 9.687], [1.413, 3.022, 11.681], [9.375, 7.399, 7.361], [2.1, 6.208, 6.91], [9.219, 7.242, 5.743], [4.06, 9.236, 6.07], [2.875, 1.327, 7.115], [0.894, 2.345, 13.058], [3.12, 4.274, 8.335], [8.546, 5.795, 5.418], [4.656, 2.427, 14.399], [6.185, 9.602, 12.048], [1.636, 7.568, 6.137], [7.852, 7.718, 11.354], [5.764, 4.244, 8.31], [8.252, 3.054, 9.708], [4.145, 3.841, 11.752], [8.265, 1.59, 6.246], [4.441, 8.186, 9.064], [0.626, 6.861, 10.504], [4.549, 3.218, 10.285], [7.693, 10.053, 9.963], [0.289, 7.352, 5.21], [3.415, 0.221, 6.071], [9.913, 6.099, 11.242], [2.065, 3.19, 17.788], [9.588, 9.929, 8.074], [8.049, 5.614, 12.991], [2.525, 4.181, 11.826], [4.723, 9.739, 16.239], [7.849, 1.303, 7.825], [10.303, 8.498, 8.124], [2.657, 5.803, 8.384], [1.445, 5.925, 9.462], [7.112, 9.356, 7.443], [8.732, 4.411, 6.237], [4.313, 8.902, 7.621], [8.168, 8.371, 5.209], [1.317, 0.795, 9.851], [1.41, 10.027, 10.834], [10.447, 8.051, 9.644], [4.19, 2.051, 7.761], [7.878, 3.098, 5.744], [4.112, 9.959, 18.299], [5.411, 3.686, 15.121], [9.407, 0.681, 18.227], [9.456, 5.928, 18.161], [0.708, 4.26, 23.79], [2.465, 0.638, 18.13], [4.21, 4.261, 23.79], [0.71, 9.51, 23.791], [9.462, 1.851, 21.781], [5.965, 0.474, 18.306], [2.264, 5.926, 18.06], [7.71, 9.509, 23.79], [7.773, 9.914, 18.556], [0.613, 4.616, 18.367], [5.916, 7.14, 19.63], [4.211, 9.509, 23.79], [2.487, 7.245, 19.626], [5.961, 9.827, 21.971], [5.958, 1.854, 21.781], [9.461, 9.826, 21.97], [9.489, 8.683, 17.908], [7.703, 3.246, 19.888], [9.542, 9.219, 15.667], [2.459, 8.359, 23.361], [4.207, 7.069, 23.728], [0.704, 5.928, 20.093], [9.461, 3.11, 23.363], [9.31, 10.273, 14.021], [4.21, 5.694, 22.26], [7.712, 4.26, 23.791], [7.712, 7.068, 23.731], [4.212, 1.82, 23.737], [9.483, 7.306, 19.649], [2.46, 4.578, 21.972], [4.149, 0.681, 20.093], [2.354, 8.555, 17.843], [9.461, 4.574, 21.968], [5.96, 3.109, 23.364], [9.461, 8.358, 23.362], [7.73, 0.716, 20.151], [0.71, 7.068, 23.734], [4.212, 0.447, 22.265], [2.454, 7.105, 21.777], [7.577, 9.846, 16.331], [0.711, 1.819, 23.736], [4.218, 3.139, 19.464], [7.746, 4.68, 18.365], [0.716, 9.926, 18.405], [2.462, 1.857, 21.782], [6.009, 5.759, 18.176], [9.441, 2.114, 19.677], [2.46, 3.111, 23.365], [0.727, 0.693, 20.072], [0.719, 8.449, 19.829], [2.46, 2.094, 19.615], [5.962, 4.577, 21.972], [5.961, 7.102, 21.779], [5.949, 2.06, 19.625], [7.724, 5.938, 20.097], [9.445, 3.359, 17.948], [6.364, 3.09, 17.791], [7.712, 0.444, 22.263], [0.71, 5.696, 22.261], [0.564, 10.283, 16.29], [3.316, 2.097, 15.216], [7.71, 1.818, 23.733], [0.712, 0.446, 22.264], [9.116, 2.832, 14.654], [7.712, 5.693, 22.261], [9.464, 7.102, 21.779], [5.96, 8.359, 23.36], [2.461, 9.83, 21.973], [4.175, 6.03, 20.137], [3.78, 6.092, 15.582], [7.705, 4.818, 16.122], [5.726, 5.872, 14.231], [1.136, 2.232, 15.77], [4.997, 9.835, 13.761], [7.725, 8.436, 19.883], [3.513, 8.889, 10.166], [0.689, 3.239, 19.901], [3.178, 9.295, 12.804], [5.849, 1.294, 14.493], [9.389, 5.23, 14.925], [6.186, 8.162, 14.89], [10.25, 7.416, 15.236], [9.208, 1.484, 12.78], [4.216, 4.441, 17.416], [0.738, 4.816, 16.07], [7.282, 2.595, 15.886], [1.892, 6.88, 16.123], [4.25, 8.466, 19.616]]}, "structure_after_r2SCAN": {"cell_angstrom": [10.5, 10.5, 29.0], "elements": "Si O Si O O O O O O Si O O O O Si Si O Si O Si O O O O Si O Si Si O O Si O O Si Si Si O O O Si O Si O O O Si Si Si Si O O O O O O O O O O O Si Si O O Si O O Si O O O O Hf O O O O O O O O O O O Hf Hf Hf O Hf O O O O O Hf Hf O O Hf O Hf O O O Hf O O O O Hf Hf O O Hf O O O O Hf Hf O O Hf Hf O O Hf O O Hf O O O Hf Hf O O O Hf O Hf O Hf O O O O Pr Pr Dy O O O O O Dy O O Pr Pr O Dy Dy O", "tags": "11101010110010101110000110000110000010011010110111100110111000100001110011112122211211121222111221212222121122212221211121121112211112211221222211111111111111111111", "positions_angstrom": [[2.369, 8.905, 11.349], [10.142, 1.195, 10.034], [6.14, 8.832, 15.876], [9.895, 1.526, 6.138], [4.337, 2.543, 12.642], [2.95, 8.216, 5.415], [6.244, 8.24, 17.37], [3.954, 6.67, 8.84], [0.026, 3.535, 10.874], [9.843, 2.773, 9.608], [7.539, 0.433, 5.369], [5.524, 9.154, 5.34], [1.596, 7.476, 11.505], [8.316, 4.594, 7.781], [6.846, 8.898, 10.77], [4.426, 3.384, 8.663], [4.95, 5.098, 12.154], [7.307, 4.331, 9.01], [2.081, 1.954, 10.582], [0.412, 2.685, 6.68], [1.203, 8.597, 7.327], [1.874, 0.763, 8.305], [1.94, 2.366, 6.264], [7.399, 5.448, 10.162], [8.226, 6.173, 11.395], [10.326, 4.081, 6.116], [7.068, 9.426, 5.811], [8.041, 10.284, 8.41], [0.317, 2.795, 8.309], [5.911, 8.204, 9.642], [1.401, 2.994, 11.636], [9.375, 7.399, 7.361], [2.1, 6.208, 6.91], [9.219, 7.242, 5.743], [4.06, 9.236, 6.07], [2.875, 1.327, 7.115], [0.858, 2.255, 12.957], [3.12, 4.274, 8.335], [8.546, 5.795, 5.418], [4.611, 2.245, 14.199], [6.099, 9.659, 11.926], [1.636, 7.568, 6.137], [7.837, 7.743, 11.313], [5.764, 4.244, 8.31], [8.234, 3.077, 9.705], [4.121, 3.84, 11.69], [8.265, 1.59, 6.246], [4.421, 8.189, 9.066], [0.568, 6.812, 10.455], [4.538, 3.185, 10.25], [7.709, 10.071, 9.962], [0.289, 7.352, 5.21], [3.415, 0.221, 6.071], [9.846, 6.054, 11.162], [2.027, 3.065, 17.345], [9.588, 9.929, 8.074], [7.962, 5.548, 12.852], [2.496, 4.166, 11.788], [4.686, 9.582, 15.848], [7.849, 1.303, 7.825], [10.303, 8.498, 8.124], [2.657, 5.803, 8.384], [1.408, 5.899, 9.416], [7.112, 9.356, 7.443], [8.732, 4.411, 6.237], [4.313, 8.902, 7.621], [8.168, 8.371, 5.209], [1.278, 0.789, 9.821], [1.308, 9.98, 10.732], [10.401, 8.027, 9.63], [4.19, 2.051, 7.761], [7.878, 3.098, 5.744], [3.998, 9.851, 17.833], [5.15, 3.509, 15.043], [9.318, 0.562, 17.728], [9.368, 5.796, 17.642], [0.614, 4.115, 23.296], [2.34, 0.523, 17.615], [4.116, 4.116, 23.296], [0.615, 9.365, 23.297], [9.367, 1.706, 21.287], [5.889, 0.364, 17.817], [2.15, 5.809, 17.628], [7.615, 9.364, 23.296], [7.704, 9.784, 18.1], [0.524, 4.474, 17.875], [5.859, 7.043, 19.155], [4.117, 9.364, 23.296], [2.401, 7.127, 19.156], [5.866, 9.682, 21.477], [5.864, 1.708, 21.287], [9.367, 9.681, 21.476], [9.397, 8.546, 17.452], [7.645, 3.125, 19.47], [9.464, 9.024, 15.202], [2.365, 8.214, 22.867], [4.112, 6.924, 23.234], [0.59, 5.787, 19.605], [9.366, 2.964, 22.869], [9.262, 9.977, 13.521], [4.116, 5.549, 21.766], [7.618, 4.115, 23.297], [7.618, 6.923, 23.237], [4.117, 1.674, 23.244], [9.402, 7.161, 19.161], [2.365, 4.433, 21.478], [4.038, 0.516, 19.593], [2.268, 8.438, 17.383], [9.367, 4.428, 21.474], [5.866, 2.964, 22.87], [9.367, 8.213, 22.868], [7.642, 0.589, 19.666], [0.616, 6.922, 23.241], [4.117, 0.302, 21.771], [2.36, 6.96, 21.283], [7.524, 9.759, 15.865], [0.617, 1.674, 23.242], [4.112, 2.983, 19.105], [7.656, 4.559, 17.939], [0.621, 9.776, 17.934], [2.368, 1.712, 21.288], [5.979, 5.702, 17.684], [9.348, 1.984, 19.199], [2.366, 2.966, 22.871], [0.633, 0.545, 19.586], [0.632, 8.312, 19.358], [2.356, 1.953, 19.144], [5.867, 4.432, 21.478], [5.867, 6.957, 21.285], [5.867, 1.926, 19.173], [7.654, 5.815, 19.62], [9.324, 3.218, 17.461], [6.244, 3.019, 17.454], [7.617, 0.299, 21.769], [0.615, 5.551, 21.767], [0.476, 10.114, 15.809], [3.328, 1.498, 14.797], [7.616, 1.673, 23.239], [0.617, 0.301, 21.77], [9.001, 2.652, 14.34], [7.618, 5.548, 21.767], [9.369, 6.957, 21.285], [5.866, 8.214, 22.867], [2.367, 9.685, 21.479], [4.092, 5.883, 19.605], [3.751, 6.015, 15.307], [7.557, 4.641, 15.703], [5.767, 5.696, 14.183], [1.163, 1.94, 15.404], [4.811, 9.854, 13.576], [7.657, 8.319, 19.447], [3.469, 8.876, 10.154], [0.59, 3.097, 19.413], [2.956, 9.294, 12.762], [5.925, 1.245, 14.194], [9.341, 5.028, 14.626], [6.123, 8.035, 14.484], [10.169, 7.221, 14.84], [9.107, 1.328, 12.487], [4.123, 4.395, 17.176], [0.722, 4.655, 15.675], [7.236, 2.381, 15.622], [1.83, 6.742, 15.693], [4.183, 8.329, 19.103]]}, "notes_on_the_results": {"known_limit": "Where our DFT code holds a lanthanide's 4f shell in the core, it uses pslibrary's PAW files with an added f projector. That projector was set by agreement with VASP, so a repeat in VASP isn't wholly independent. "}, "run_times": ["melt and quench of 2 cells with the learned potential PET-MAD, 64 runs (164 atoms): 3,172 to 6,674 s each on 4 vCPUs (AMD EPYC, Intel Xeon).", "r²SCAN relaxation in our DFT code, 128 runs (164 atoms): 151 to 1,107 s each on 16 vCPUs (AMD EPYC, Intel Xeon).", "HSE06 single point in our DFT code, 4 runs (164 atoms): 592 to 872 s each on 16 vCPUs (AMD EPYC, Intel Xeon)."]}